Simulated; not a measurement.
{"material": "amorphous Ge₄₄Te₅₆", "family": "selector and phase-change alloys", "design": {"base": "Ge", "second": "Te", "second_percent": 56, "third": null, "third_percent": 0, "fourth": null, "fourth_percent": 0}, "nominal_atomic_percent": {"Ge": 44.0, "Te": 56.0}, "method": "One cell of this glass, which learned potentials quenched from the melt and DFT then relaxed. One cell's values scatter about the glass's. The melts were cooled under a load, which was chosen to bring six trial glasses near their measured densities. So fast a quench leaves more disorder than a real glass has, and the composition may really crystallise or unmix. VASP then calculated the cells in r²SCAN+rVV10 at one k-point, without spin. A cell counts as relaxed if no force is over 0.15 eV/Å. A learned potential proposes how the ions follow a strain or a field, and directions in which it slides are pinned. That can leave one cell's modulus a fifth too high. The moduli are Voigt's averages, an upper bound. Neighbours are counted within 0.4 Å of the sum of their covalent radii but not across four-membered rings, and their means are over the atoms. The mean bond length averages each kind of bond's median. The formation energy is from the elements' crystals and molecules, whose runs had their own cutoff and k-meshes, with no correction. The electrons' responses are plain r²SCAN's. The spectrum is of independent electrons on a finer mesh, with the empty bands raised by HSE06's shift. Tauc's line is fitted where α is 100,000 to 400,000 per cm. The index is at 1550 nm, from that spectrum alone. The index leaves out the defects' absorption, below the Tauc gap or under 0.25 eV in r²SCAN. A nearly gapless cell's index can be a fifth from the others'.", "check_against_measurements": {"summary": "Against measurements on chalcogenide films and glasses, this method's mean error, and its root-mean-square error in a change, were: density 3% low and 4% (32 cases, and 1 with no value); Young's modulus 14% low and 20% (32 cases); index 7% high and 11% (18 cases); dielectric constant κ 4% high and 24% (8 cases, and 2 with no value); Tauc gap 22% low and 29% (27 cases). Over amorphous materials of all sorts, they were 1% high and 2% for 50 bond lengths, and 1% high and 13% for 53 coordination numbers. Between like materials the Tauc gap did no better than predicting no change. There were too few cases to judge dielectric constant κ. No formation energy or thermal conductivity was compared.", "properties": {"density": {"bar": "met", "least_change_taken_as_resolved": "10%"}, "Young's modulus": {"bar": "missed, with an error in a change of 20%, against a bar of 13% and 44% for predicting no change", "least_change_taken_as_resolved": "22%"}, "refractive index": {"bar": "missed, with an error in a change of 11%, against a bar of 3.5% and 22% for predicting no change", "least_change_taken_as_resolved": "13%"}, "mean bond length": {"bar": "missed, with an error in a change of 2.7% among films, against a bar of 2% and 22% for predicting no change", "least_change_taken_as_resolved": "4%"}, "mean coordination number": {"bar": "missed, with an error in a change of 13% (15% among films), against a bar of 10% and 69% for predicting no change", "least_change_taken_as_resolved": "17%"}}, "failed": {"Tauc gap, between like materials": "an error in a change of 29%, against a bar of 9% and 24% for predicting no change"}}, "atoms_in_the_cell": {"Ge": 44, "Te": 56}, "density_g_per_cm3": 5.713, "youngs_modulus_gpa": 32.494, "mean_coordination": 3.0, "mean_bond_length_angstrom": 2.768, "formation_energy_ev_per_atom": 0.057, "bulk_modulus_gpa": 22.869, "shear_modulus_gpa": 12.862, "failures": [], "structure_from_the_learned_potential": {"cubic_cell_side_angstrom": 14.393, "positions_angstrom": {"Ge": [[13.578, 7.317, 6.144], [11.754, 3.944, 6.181], [5.89, 10.332, 10.016], [13.482, 12.258, 10.398], [6.357, 7.219, 4.714], [11.963, 12.58, 12.691], [8.627, 7.921, 10.826], [8.346, 11.798, 12.668], [5.365, 14.291, 10.314], [10.512, 6.254, 10.917], [0.373, 0.984, 2.497], [12.93, 5.935, 13.294], [8.6, 3.918, 0.231], [2.751, 12.729, 9.391], [5.267, 7.158, 12.412], [1.788, 9.627, 11.364], [10.1, 8.042, 6.342], [0.545, 12.9, 3.07], [3.592, 5.085, 6.191], [0.997, 9.739, 1.154], [6.804, 3.223, 6.356], [9.823, 9.818, 3.635], [1.602, 13.061, 13.115], [11.207, 12.136, 0.811], [10.398, 1.61, 6.54], [1.208, 4.285, 6.636], [9.957, 11.501, 8.468], [5.368, 6.383, 2.543], [11.145, 1.341, 10.184], [11.469, 9.046, 13.903], [6.266, 12.841, 6.438], [7.317, 13.88, 2.132], [1.979, 6.194, 0.518], [9.6, 4.685, 4.227], [0.71, 2.864, 12.854], [4.249, 3.521, 11.86], [11.053, 11.792, 4.729], [2.945, 0.385, 7.523], [5.821, 0.894, 13.741], [3.269, 2.739, 1.347], [5.983, 6.783, 8.671], [3.525, 10.731, 3.934], [14.183, 5.361, 9.9], [11.676, 1.771, 13.855]], "Te": [[3.309, 8.666, 14.274], [7.237, 5.618, 11.041], [1.156, 6.706, 8.06], [7.575, 12.706, 10.211], [12.475, 3.388, 11.911], [12.985, 11.095, 2.551], [8.891, 12.959, 6.35], [11.828, 13.529, 8.621], [2.584, 2.44, 9.239], [6.728, 1.941, 11.529], [13.003, 7.521, 11.064], [0.71, 3.694, 1.056], [4.925, 3.654, 4.409], [9.2, 2.526, 8.759], [0.909, 10.714, 8.94], [10.314, 6.564, 13.605], [9.906, 0.305, 12.54], [9.978, 13.814, 2.459], [14.173, 0.693, 6.261], [13.804, 4.906, 4.653], [12.525, 1.174, 3.973], [10.632, 10.44, 11.589], [3.661, 11.609, 11.791], [10.954, 3.245, 1.439], [4.056, 7.975, 10.149], [6.073, 12.765, 0.032], [11.871, 10.158, 6.894], [13.469, 2.869, 8.123], [5.297, 9.129, 1.833], [1.266, 11.909, 5.366], [14.337, 10.823, 13.136], [4.728, 4.666, 14.364], [11.138, 7.59, 3.852], [2.617, 12.073, 1.653], [8.188, 5.745, 2.141], [2.552, 6.368, 3.234], [9.384, 10.14, 1.034], [4.659, 11.103, 7.56], [13.873, 7.299, 1.012], [4.668, 4.216, 8.504], [5.647, 0.722, 7.65], [13.624, 0.144, 0.146], [1.444, 8.849, 4.01], [7.326, 9.671, 4.554], [5.435, 13.347, 4.003], [4.38, 7.654, 6.37], [1.67, 5.248, 11.894], [8.576, 2.108, 4.559], [8.022, 5.798, 6.182], [3.239, 1.326, 13.324], [7.813, 8.933, 8.523], [0.729, 14.325, 10.768], [7.196, 9.187, 12.645], [11.542, 6.174, 7.702], [2.184, 1.783, 5.186], [6.77, 2.055, 1.492]]}}, "structure_relaxed_by_dft": {"cubic_cell_side_angstrom": 14.432, "positions_angstrom": {"Ge": [[13.699, 7.285, 6.117], [11.894, 3.877, 6.381], [5.849, 10.338, 10.047], [13.425, 12.335, 10.35], [6.425, 7.174, 4.77], [12.042, 12.64, 12.905], [8.742, 8.164, 10.818], [8.364, 11.899, 12.665], [5.427, 14.336, 10.399], [10.557, 6.396, 10.869], [14.422, 0.965, 2.743], [12.886, 6.05, 13.276], [8.492, 3.773, 0.2], [2.814, 12.733, 9.41], [5.425, 7.057, 12.407], [1.876, 9.704, 11.379], [10.154, 8.059, 6.327], [0.519, 12.914, 3.04], [3.576, 5.115, 6.249], [1.107, 9.739, 1.002], [6.904, 3.244, 6.281], [9.805, 9.718, 3.588], [1.602, 13.122, 13.005], [11.314, 12.157, 0.938], [10.369, 1.732, 6.556], [1.223, 4.183, 6.812], [9.917, 11.465, 8.323], [5.349, 6.062, 2.765], [11.319, 1.441, 10.031], [11.393, 9.157, 13.981], [6.176, 12.852, 6.491], [7.278, 13.775, 2.321], [2.07, 6.215, 0.498], [9.633, 4.843, 4.013], [0.743, 3.054, 12.89], [4.254, 3.552, 11.806], [11.119, 11.664, 4.697], [3.027, 0.46, 7.649], [5.801, 0.86, 13.805], [3.212, 2.58, 1.343], [6.071, 6.813, 8.636], [3.657, 10.733, 3.75], [14.257, 5.55, 9.919], [11.691, 1.884, 13.845]], "Te": [[3.382, 8.694, 14.226], [7.437, 5.702, 10.969], [1.201, 6.863, 8.04], [7.619, 12.718, 10.179], [12.503, 3.51, 11.872], [13.042, 10.988, 2.617], [8.824, 12.869, 6.206], [11.783, 13.547, 8.511], [2.62, 2.53, 9.375], [6.772, 1.995, 11.617], [13.067, 7.714, 11.16], [0.759, 3.74, 1.104], [4.961, 3.76, 4.378], [9.272, 2.722, 8.816], [0.921, 10.763, 8.998], [10.275, 6.66, 13.596], [10.01, 0.268, 12.571], [10.223, 14.092, 2.337], [14.405, 0.348, 6.57], [13.886, 4.769, 4.755], [12.277, 0.288, 4.273], [10.663, 10.516, 11.666], [3.789, 11.649, 11.825], [10.93, 3.384, 1.378], [4.14, 7.954, 10.198], [5.994, 12.791, 0.115], [11.997, 10.17, 6.835], [13.463, 2.726, 8.268], [5.258, 9.191, 1.973], [1.241, 12.144, 5.405], [14.407, 10.853, 13.138], [4.638, 4.644, 0.144], [11.12, 7.447, 3.76], [2.592, 12.065, 1.577], [7.999, 5.794, 1.986], [2.391, 6.396, 3.26], [9.317, 10.309, 1.051], [4.494, 11.141, 7.619], [13.967, 7.265, 0.975], [4.81, 4.304, 8.51], [5.786, 0.735, 7.727], [13.688, 0.319, 0.171], [1.488, 8.884, 4.178], [7.287, 9.652, 4.472], [5.166, 13.349, 4.103], [4.428, 7.663, 6.357], [1.772, 5.384, 11.898], [8.633, 2.128, 4.498], [8.182, 5.784, 6.178], [3.193, 1.365, 13.246], [7.878, 9.028, 8.454], [0.603, 0.0, 10.782], [7.138, 9.295, 12.652], [11.619, 6.239, 7.748], [2.127, 1.712, 5.332], [6.705, 1.985, 1.576]]}}, "run_times": ["melt and quench on a learned NEP in LAMMPS, and an anneal on PET-MAD-S 1.6, 6 runs (100 atoms): 686 to 1,038 s each on 4 vCPUs (Intel Xeon).", "r²SCAN+rVV10 relaxation in VASP, 6 runs (100 atoms): 483 to 2,418 s each on 16 vCPUs (AMD EPYC, Intel Xeon).", "r²SCAN response to a field in VASP, 2 runs (100 atoms): 1,969 to 2,316 s each on 16 vCPUs (AMD EPYC).", "r²SCAN+rVV10 force constants in VASP, 2 runs (100 atoms): 620 to 768 s each on 16 vCPUs (AMD EPYC).", "r²SCAN+rVV10 elastic constants in VASP, 6 runs (100 atoms): 798 to 1,278 s each on 16 vCPUs (AMD EPYC, Intel Xeon).", "HSE06 levels in VASP, 4 runs (100 atoms): 149 to 255 s each on 16 vCPUs (AMD EPYC, Intel Xeon).", "r²SCAN optical spectrum in VASP, 4 runs (100 atoms): 328 to 815 s each on 16 vCPUs (AMD EPYC, Intel Xeon).", "r²SCAN response to a field in VASP, with no result, 2 runs: 54 to 55 s each on 16 vCPUs (Intel Xeon)."]}